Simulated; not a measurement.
{"formula": "BaSrSn", "space_group": "F-43m", "property": "effective masses", "method": {"name": "r²SCAN without spin–orbit coupling or phonons, as the bare bands' conductivity masses, averaged over each edge's carriers at 300 K", "program": "The DFT code and BoltzTraP2 26.3.1", "known_error": "In our tests against HSE06 with spin–orbit coupling, r²SCAN's mean masses were 8% off for the electrons of 12 semiconductors and 13% off for the holes of nine, which were mostly too light."}, "notes": ["The distance to the next band is the least at one k-point, among the states within 0.1 eV of the edge.", "Spin–orbit coupling on its heavy atoms can change the masses markedly.", "Spin–orbit coupling splits a degenerate valence top, and in our tests on nine cubic crystals made the holes' density-of-states mass 1.8 times lighter."], "caution": "The crystal's structure or ground state is in some doubt; see the notes after the results.", "values": {"electron_mass_mₑ": 0.97, "electron_density_of_states_mass_mₑ": 2.3, "effective_density_of_conduction_states_at_300_K_per_cm3": 8.5e+19, "conduction_bottom_at": "X", "distance_to_the_next_conduction_band_eV": 1.02, "hole_mass_mₑ": 1.5, "hole_density_of_states_mass_mₑ": 5.1, "effective_density_of_valence_states_at_300_K_per_cm3": 2.9e+20, "valence_top_at": "X", "distance_to_the_next_valence_band_eV": 0.0}, "structure": {"cell": {"a": 8.234}, "sites": [["Ba", "4a", 0, 0, 0], ["Sr", "4b", 0.5, 0.5, 0.5], ["Sn", "4c", 0.25, 0.25, 0.25]], "relaxed_in": "r²SCAN", "starting_structure": "a calculated one from the Open Quantum Materials Database"}, "ground_state": {"method": "r²SCAN", "program": "dft", "energy_above_hull_meV_per_atom": 68, "magnetic_order": "none"}, "notes_on_the_results": {"notes": ["Two bands meet at the valence top, to within 5 meV.", "The remaining notes are on the crystal's structure and ground state.", "The crystal lies 68 meV per atom above another structure of this formula, one built by analogy with a form of BaCaSn, in space group Pnma.", "At its size, the gap in r²SCAN is typically 20 to 40% too narrow, by our tests, and can be under half the real one."]}, "run_times": {"this_property": ["r²SCAN single point with band energies, 6 runs (3 atoms, 6×6×6 k-mesh): from 7 s (bands at 20 k-points) to 25 s (bands at 320 k-points) on 4 vCPUs (Intel Xeon), summing to 1.7 min.", "BoltzTraP2, band interpolation and Boltzmann transport (3 atoms, 3 bands, 276 irreducible k-points): 10 s on 4 vCPUs (AMD EPYC).", "Together these used 7.5 vCPU-minutes."]}}